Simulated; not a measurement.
{"formula": "Sr2SiO4", "space_group": "P2_1/m", "property": "band gap", "method": {"name": "HSE06, without phonons or spin–orbit coupling, but for the values that name the coupling", "program": "dft"}, "notes": ["Coordinates of k are in the reciprocal axes of the conventional cell."], "caution": "The crystal's structure or ground state is in some doubt; see the notes after the results.", "structure": {"cell": {"a": 5.542, "b": 5.695, "c": 6.951, "beta": 109.13}, "sites": [["Sr", "2e", 0.1879, 0.25, 0.027], ["Sr", "2e", 0.2982, 0.25, 0.5721], ["Si", "2e", 0.7625, 0.25, 0.2073], ["O", "2e", 0.5642, 0.25, 0.3374], ["O", "2e", 0.6141, 0.25, 0.9604], ["O", "4f", 0.0461, 0.5232, 0.7361]], "relaxed_in": "r²SCAN", "starting_structure": "a calculated one from the Alexandria database"}, "values": {"band_gap_eV": 6.21, "gap_type": "indirect, but nearly direct", "valence_top_at": "zone-boundary point k = (0.5, 0, −0.5)", "conduction_bottom_at": "Γ", "least_direct_gap_eV": 6.23, "least_direct_gap_at": "Γ", "band_gap_with_spin_orbit_eV": 6.21}, "ground_state": {"method": "r²SCAN", "program": "dft", "energy_above_hull_meV_per_atom": 72, "band_gap_eV": 5.26, "magnetic_order": "none"}, "notes_on_the_results": {"notes": ["Spin–orbit coupling doesn't change the gap in r²SCAN on this structure, and so is taken not to change HSE06's.", "The remaining notes are on the crystal's structure and ground state.", "The crystal lies 72 meV per atom above another structure of this formula, one from the Materials Project in space group P2_1/c."], "on_the_method": {"known_error": "In our tests on 19 crystals other than halides to which it gave over 6 eV, HSE06 missed the measured gap, mostly an edge of absorption, by 0.65 eV on average, and was usually too narrow."}}, "run_times": {"this_property": ["HSE06 single point with band energies (14 atoms, 24 k-points, bands at 5 k-points): 15 s on 16 vCPUs (AMD EPYC).", "r²SCAN+SOC single point with band energies (14 atoms, 48 k-points, with a search for the band edges over many further k-points): 16 s on 16 vCPUs (AMD EPYC).", "Together these used 8.3 vCPU-minutes.", "Of these, the runs added for a study of the band edges with spin–orbit coupling (methods run: r²SCAN+SOC) used 4.3 vCPU-minutes.", "A calculation may also rest on runs that weren't added for it."]}}